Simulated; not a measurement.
{"formula": "Co2Ni6Ir", "space_group": "C2/m", "property": "magnetic moments under pressure", "method": {"name": "r²SCAN, from cells of slightly less and more volume with the shape and atoms relaxed, at 0 K", "program": "dft", "known_error": "In our tests of r²SCAN on three strongly magnetic metals, the net moment's fall with pressure was within 12% of the measured one in two of them, but three times too small in YFe₂, and in 29 crystals whose d ln m/d ln V was 1 or more, another meta-GGA found no magnetic order in half, and typically differed by a factor of two in the rest."}, "notes": ["The values leave out spin–orbit coupling.", "The remaining notes are on the crystal's structure and ground state.", "r²SCAN puts the magnetic metals Cr, Fe and Co too low in energy beside many of their compounds, so one that has been made can seem unstable, most of all where that element is among its competing phases.", "The magnetic orders were compared without spin–orbit coupling, which is strong on Ir, and can change which is lowest.", "r²SCAN can give a metal moments that are too large, or that the real one lacks, and can choose the wrong order."], "structure": {"cell": {"a": 8.009, "b": 3.515, "c": 7.549, "beta": 109.84}, "sites": [["Co", "4i", 0.3301, 0, 0.7691], ["Ni", "4i", 0.0006, 0, 0.663], ["Ni", "4i", 0.3337, 0, 0.1149], ["Ni", "4i", 0.3331, 0, 0.4476], ["Ir", "2a", 0, 0, 0]], "relaxed_in": "r²SCAN", "starting_structure": "a calculated one from the Alexandria database"}, "values": {"log_moment_slope_with_log_volume": 0.62, "hydrostatic_bulk_modulus_GPa": 228}, "ground_state": {"method": "r²SCAN", "program": "dft", "energy_above_hull_meV_per_atom": 22, "magnetic_order": "ferromagnetic"}, "notes_on_the_results": {"notes": ["With 2% less and more volume (steps of 0.02 in ln V), and the shape and atoms relaxed, in the same magnetic order, the pressure changes by +4.79 and −4.34 GPa, which is a bulk modulus of 228 GPa. Each 1% of volume changes a by 0.35%, b by 0.35% and c by 0.33%, and the angles too.", "The integral of the spin density's size, which is 1.21 μB per atom, changes by −1.25% when squeezed and by +1.22% when stretched, so d ln m/d ln V is 0.62. The net moment changes by −0.089 and +0.087 μB per formula unit."]}, "run_times": {"this_property": ["r²SCAN relaxation in a fixed cell, 9 runs (9 atoms, 980 k-points, spin-polarised): from 47 s (2 steps) to 97 s (3 steps) on 16 vCPUs (Intel Xeon), summing to 11 min."]}}